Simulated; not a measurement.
{"what": "The passage of one Li atom through monolayer 1H-TaS₂ with O in place of one S of the upper face.", "series": ["Metals through monolayer 1H-TaS₂ with O in place of one S of the upper face (the metal changes)", "Li through openings in monolayer 1H-TaS₂ (the opening changes)", "Li through sheets with O in place of one chalcogen of the upper face (the sheet changes)"], "method": "Plane-wave PAW DFT in our DFT code, with a smooth cutoff about 540 eV, Gaussian smearing of 0.1 eV, a dipole correction and a search for lower electronic states at each minimum and top. Structures, and every value that names no other method, are from rev-vdW-DF2 on a shifted 2×2 k-mesh, at its own lattice constant. The values of r²SCAN+rVV10, RPBE are single points at those structures, and not their own minima or saddles. RPBE has no dispersion. In our tests r²SCAN+rVV10 made cells of this sheet magnetic with no guest, which is probably false and makes that method's values noisy. Each value under energies includes the change that rev-vdW-DF2 gave on a shifted 4×4 k-mesh. The periodic cell is neutral, with one guest, and the sheet free-standing, with no substrate, metal film or field. Energies are static, with no zero-point or thermal terms, and with collinear spin and no spin–orbit coupling.", "search": "The learned potential PET-MAD-S 1.6 proposed the structures: it dropped the atom on up to ten spots of each face (or of one, where they're alike) and put it at 16 random places in the sheet, all within 2.5 Å of the defect's middle, and relaxed 9 ways through, of which 3 had their minima relaxed in DFT. The minima and tops given here were then relaxed in rev-vdW-DF2, with every atom free and the cell fixed, the tops by a climbing elastic band. The atom was also dropped into the widest channel in rev-vdW-DF2 itself. The path is the lowest over all those hops, which may be joined through copies by symmetry. Hops that looked far lower than the highest weren't climbed. No path was tried on which the atom stays behind in place of one of the sheet's, so a lower route may exist. The landings and the path were chosen on the coarser k-mesh. In choosing the deepest minimum, one more within 0.15 eV of the lowest was also compared on the finer one.", "lab_check": "The barriers are unchecked, as we found no measured one for a metal's passage through a known opening. Against related measurements, mostly on supported sheets or bulk crystals, r²SCAN+rVV10 missed two of our marks. Taking a top under the free atom's energy plus 0.3 eV as passable, it gave 4 of 5 reported outcomes (3 of them inferred with DFT's help), but not the only one that was blocked, Au at bilayer silica. For K on graphene it gave a binding 46% (0.46 eV) stronger, and a height just over 7% lower, than those on graphite, against marks of 25% and 7%. It met our marks on 6 bond lengths in graphene's holes (1.2% off on average; 4 are EXAFS fits of N-doped carbon powders) and on adatoms' sites and magnetism (5 of 6 right, but not Co's site).", "known_errors": "The search can miss a lower path or minimum. A second one, with other random starts and twice the effort, moved 5 of 58 random cases' barriers by over 0.1 eV: one down by 0.4 eV (53%), and four up by 8 to 14%. Another learned potential led DFT to a barrier over 0.1 eV lower in 2 of 27 (by 4 to 5%), and to such a deeper minimum in 1 of 28 (by 7% of its binding). Cells about twice as large moved 10 barriers by 0.05 eV on average (1.5% of their mean, but 45% of the smallest), and their binding energies by up to 7%, though the cases that depend most on the k-mesh weren't among them. In 4 cases VASP, on the same structures, differed by up to 0.02 eV in the barrier (at most 8%) and up to 0.13 eV in the binding energy (29% of that one).", "definitions": "A minimum counts if the guest has pulled none of the sheet's atoms from its place and lies within 3.3 Å of the defect's axis, or else only where no other was found. A landing is the lowest such one that an atom dropped from that side relaxed into, which can lie within the sheet, or at which the proposed paths stopped at over 2.1 Å from the middle on that side, if the way from there has the same top. A barrier is the path's top over that landing, so it leaves out the energy to get away again afterwards. The binding energy is the free atom's and the empty sheet's, less that of the deepest minimum that counts, which needn't lie on the path. A height is over the sheet's middle plane, as that lies about the atom. The solid metal is bcc Li.", "empty_sheet": {"cell": "Ta16O1S31", "unstrained_lattice_constant_A": 3.325, "faces_are_alike": false, "widest_straight_channel_radius_to_the_nuclei_A": 1.86, "cell_moment_muB": {"rev-vdW-DF2": 0.0, "r²SCAN+rVV10": 0.16, "RPBE": 0.0}, "work_function_of_the_upper_face_eV": 6.12, "about": "This is the lowest form that was found from starts near the plain cut. One whose atoms have hopped to other sites could be lower.", "largest_move_as_the_opening_relaxed_A": 0.2}, "free_atom_moment_muB": {"rev-vdW-DF2": 1.0, "r²SCAN+rVV10": 1.0, "RPBE": 1.0}, "energies": {"barrier_from_above_eV": {"rev-vdW-DF2": 3.92, "r²SCAN+rVV10": 4.23, "RPBE": 3.8}, "barrier_from_below_eV": {"rev-vdW-DF2": 3.81, "r²SCAN+rVV10": 4.07, "RPBE": 3.71}, "binding_energy_eV": {"rev-vdW-DF2": 3.74, "r²SCAN+rVV10": 3.82, "RPBE": 3.42}, "top_over_the_free_atom_eV": {"rev-vdW-DF2": 0.19, "r²SCAN+rVV10": 0.41, "RPBE": 0.38}, "deepest_minimum_over_the_solid_metal_eV": {"rev-vdW-DF2": -2.18}, "top_over_the_solid_metal_eV": {"rev-vdW-DF2": 1.75}, "deepest_minimum_over_an_adatom_on_the_perfect_sheet_eV": {"rev-vdW-DF2": -0.15, "r²SCAN+rVV10": -0.3, "RPBE": -0.16}, "top_over_an_adatom_on_the_perfect_sheet_eV": {"rev-vdW-DF2": 3.77, "r²SCAN+rVV10": 3.93, "RPBE": 3.64}}, "agreement": {"barrier_from_above": "The 3 functionals span 0.43 eV (11% of rev-vdW-DF2's value), and agree on the sign.", "binding_energy": "The 3 functionals span 0.40 eV (11% of rev-vdW-DF2's value), and agree on the sign.", "top_over_the_free_atom": "The 3 functionals span 0.22 eV (116% of rev-vdW-DF2's value), and agree on the sign."}, "rates": {"about": "log₁₀ of the passages a second of an atom at the upper landing, by Arrhenius's law with an assumed, and not calculated, attempt frequency of 10¹³ per second. It leaves out getting away on the far side, and the atom's leaving by easier ways.", "at_100_C": {"rev-vdW-DF2": -39.9, "r²SCAN+rVV10": -44.1, "RPBE": -38.3, "spread_in_decades": 5.8}, "at_400_C": {"rev-vdW-DF2": -16.3, "r²SCAN+rVV10": -18.7, "RPBE": -15.5, "spread_in_decades": 3.2}}, "landing_from_above": {"height_A": 2.6, "nearest_neighbours_A": {"O": [1.88], "S": [2.52, 2.52], "Ta": [3.11, 3.11]}, "guest_hirshfeld_moment_muB": 0.0, "guest_bader_charge_e": 0.91, "largest_move_of_a_sheet_atom_A": 0.07, "cell_moment_muB": {"rev-vdW-DF2": 0.0, "r²SCAN+rVV10": 0.78, "RPBE": 0.0}, "work_function_of_the_upper_face_eV": 5.55}, "landing_from_below": {"height_A": -3.05, "nearest_neighbours_A": {"S": [2.4, 2.41, 2.42], "Ta": [3.09]}, "guest_hirshfeld_moment_muB": 0.0, "guest_bader_charge_e": 0.9, "largest_move_of_a_sheet_atom_A": 0.05, "cell_moment_muB": {"rev-vdW-DF2": 0.0, "r²SCAN+rVV10": 0.37, "RPBE": 0.0}, "work_function_of_the_upper_face_eV": 6.08}, "top_of_the_path": {"height_A": -0.42, "nearest_neighbours_A": {"O": [1.89], "S": [2.18, 2.24], "Ta": [2.48, 2.5, 2.75, 3.17]}, "guest_hirshfeld_moment_muB": 0.0, "guest_bader_charge_e": 0.83, "sheet_bonds_opened": ["O–Ta from 2.06 to 3.60 Å", "S–Ta from 2.51 to 4.10 Å"], "largest_move_of_a_sheet_atom_A": 1.29, "cell_moment_muB": {"rev-vdW-DF2": 0.0, "r²SCAN+rVV10": 0.95, "RPBE": 0.0}, "work_function_of_the_upper_face_eV": 5.78, "energy_of_bending_the_sheet_alone_eV": 2.78}, "path": {"about": "From above to below, in rev-vdW-DF2, without the finer mesh. Energies count from the landing from above, and the images' include the smearing's entropy.", "steps": [{"minimum_eV": 0.0, "height_A": 2.6, "nearest_neighbours_A": {"O": [1.88], "S": [2.52, 2.52], "Ta": [3.11, 3.11]}}, {"hop": "not climbed, as it looked far lower than the highest"}, {"minimum_eV": 0.01, "height_A": 2.61, "nearest_neighbours_A": {"O": [1.88], "S": [2.52], "Ta": [3.09, 3.12]}}, {"hop": "climbed", "top_eV": 3.96, "images_height_A": [2.61, 2.66, 2.67, 2.1, 0.92, -0.42, -1.66, -2.72, -3.05], "images_eV": [0.01, 0.02, 0.05, 1.43, 3.49, 3.97, 2.91, 1.22, 0.13], "images_cell_moment_muB": [0, 0, 0, 0, 0, 0, 0, 0, 0]}, {"minimum_eV": 0.13, "height_A": -3.05, "nearest_neighbours_A": {"S": [2.4, 2.41, 2.42], "Ta": [3.09]}}], "crosses_this_far_from_the_axis_A": 1.3, "higher_paths_tops_eV": [4.9]}, "structures": {"about": "Cartesian positions in Å, from rev-vdW-DF2, of the guest and of 24 of the sheet's atoms about its way.", "cell": [[13.302, 0.0, 0.0], [-6.651, 11.52, 0.0], [0.0, 0.0, 17.0]], "empty": ["Ta -1.56 0.92 -0.04", "O 0.02 -0.03 0.97", "S 0.00 0.00 -1.77", "S -1.64 2.83 1.54", "S -1.69 2.88 -1.56", "Ta 1.69 -4.79 0.03", "Ta -0.03 -1.82 -0.04", "S 1.62 -2.82 1.55", "S 1.64 -2.88 -1.55", "Ta 1.55 0.95 -0.03", "S 3.25 0.01 1.54", "S 3.32 0.02 -1.54", "Ta 0.03 3.80 -0.02", "S 1.65 2.83 1.56", "S 1.69 2.87 -1.58", "Ta 3.33 -1.94 -0.01", "Ta 5.00 0.95 0.03", "Ta 3.31 3.86 0.02", "S -3.26 0.00 1.53", "S -3.33 0.02 -1.54", "Ta -1.70 -4.79 0.02", "Ta -3.29 -1.94 -0.02", "S -1.62 -2.84 1.56", "S -1.64 -2.90 -1.58"], "landing_from_above": ["Li 1.00 -0.57 2.54", "Ta -1.55 0.91 -0.03", "O 0.04 -0.03 1.02", "S -0.01 0.00 -1.76", "S -1.64 2.82 1.55", "S -1.69 2.87 -1.54", "Ta 1.69 -4.79 0.03", "Ta -0.03 -1.84 -0.10", "S 1.62 -2.80 1.55", "S 1.65 -2.90 -1.57", "Ta 1.57 0.95 -0.10", "S 3.24 0.00 1.54", "S 3.33 0.02 -1.55", "Ta 0.02 3.80 -0.02", "S 1.64 2.81 1.55", "S 1.69 2.89 -1.60", "Ta 3.33 -1.94 -0.03", "Ta 5.01 0.96 0.03", "Ta 3.31 3.85 0.02", "S -3.26 0.00 1.54", "S -3.33 0.03 -1.53", "Ta -1.70 -4.78 0.02", "Ta -3.29 -1.94 -0.02", "S -1.61 -2.81 1.55", "S -1.66 -2.90 -1.60"], "landing_from_below": ["Li 1.78 0.99 -3.07", "Ta -1.57 0.94 -0.04", "O 0.00 -0.03 0.95", "S -0.01 0.00 -1.78", "S -1.65 2.82 1.55", "S -1.69 2.88 -1.57", "Ta 1.71 -4.78 0.02", "Ta 0.00 -1.85 -0.06", "S 1.61 -2.82 1.55", "S 1.65 -2.89 -1.58", "Ta 1.54 0.92 0.01", "S 3.27 0.00 1.52", "S 3.33 0.02 -1.53", "Ta -0.01 3.80 -0.01", "S 1.66 2.84 1.55", "S 1.69 2.88 -1.56", "Ta 3.32 -1.97 0.00", "Ta 5.04 0.97 0.04", "Ta 3.34 3.87 0.03", "S -3.26 0.00 1.53", "S -3.33 0.02 -1.54", "Ta -1.70 -4.78 0.02", "Ta -3.31 -1.95 -0.01", "S -1.62 -2.82 1.55", "S -1.65 -2.89 -1.58"], "top_of_the_path": ["Li 1.19 -0.56 -0.51", "Ta -1.59 0.90 -0.07", "O 0.26 0.54 0.72", "S -0.42 -0.39 -1.96", "S -1.66 2.77 1.62", "S -1.58 2.85 -1.47", "Ta 1.71 -4.83 -0.13", "Ta -0.23 -2.53 -1.10", "S 1.36 -2.61 1.06", "S 1.94 -3.00 -1.92", "Ta 1.98 1.34 0.87", "S 3.49 -0.14 1.91", "S 3.21 0.13 -1.18", "Ta -0.05 3.95 0.23", "S 1.68 3.27 2.09", "S 1.66 2.77 -1.09", "Ta 3.47 -2.00 0.03", "Ta 5.07 1.00 0.24", "Ta 3.43 3.93 0.24", "S -3.21 -0.07 1.44", "S -3.40 0.08 -1.64", "Ta -1.74 -4.96 -0.15", "Ta -3.48 -1.94 -0.24", "S -1.56 -2.76 1.00", "S -2.15 -3.29 -2.10"]}, "run_times": ["relaxation with rev-vdW-DF2 in our DFT code (3 atoms): 9 s on 8 vCPUs (AMD EPYC).", "starting structures, relaxed by the learned potential PET-MAD-S 1.6 (48 atoms): 43 s on 4 vCPUs (AMD EPYC).", "rev-vdW-DF2 relaxations in our DFT code, with searches for lower electronic states, 12 runs (48 to 49 atoms): 152 to 265 s each on 16 vCPUs (AMD EPYC).", "a search for resting places and paths, by the learned potential PET-MAD-S 1.6 (49 atoms): 325 s on 8 vCPUs (AMD EPYC).", "rev-vdW-DF2 climbing elastic band in our DFT code, with a search for lower electronic states at its top, 3 runs (49 atoms): 412 to 583 s each on 16 vCPUs (AMD EPYC).", "single points in our DFT code, with searches for lower electronic states, by rev-vdW-DF2, r²SCAN+rVV10, RPBE, 6 runs (1 to 49 atoms): 46 to 4,126 s each on 16 vCPUs (AMD EPYC, AMD EPYC 9755).", "single points in our DFT code, with searches for lower electronic states, by rev-vdW-DF2 (48 atoms): 131 s on 16 vCPUs (AMD EPYC).", "rev-vdW-DF2 relaxation of the solid metal in our DFT code (1 atoms): 11 s on 8 vCPUs (AMD EPYC)."]}